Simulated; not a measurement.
{"formula": "Rb2WO2F4", "space_group": "C2/m", "property": "spin–orbit splittings at the band edges", "method": {"name": "r²SCAN with spin–orbit coupling", "program": "dft", "known_error": "In our tests on 11 semiconductors with no atom heavier than tellurium, r²SCAN's split-off energies were typically 5% under the measured ones (in Carrier and Wei, arXiv:cond-mat/0403409), while its gaps are usually too narrow, and its spin splittings have had only one test against measurement (Sakano et al., arXiv:1205.3005)."}, "notes": ["The bands, and so the gap, were made self-consistent with spin–orbit coupling, with no atom moved.", "The crystal has an inversion, which with time reversal keeps every level twofold, so no band's spins are split.", "Coordinates of k are in the reciprocal axes of the conventional cell.", "The remaining notes are on the crystal's structure and ground state.", "The gap in r²SCAN is typically 20 to 30% too narrow, by our tests."], "structure": {"cell": {"a": 10.599, "b": 5.892, "c": 4.818, "beta": 91.46}, "sites": [["Rb", "4i", 0.3229, 0, 0.6937], ["W", "2a", 0, 0, 0], ["O", "4i", 0.1472, 0, 0.199], ["F", "8j", 0.0668, 0.2351, 0.7684]], "relaxed_in": "r²SCAN", "starting_structure": "a calculated one from the Materials Project"}, "values": {"r²SCAN_gap_without_the_coupling_eV": 2.86, "r²SCAN_gap_with_the_coupling_eV": 2.85, "valence_top_at": "near k = (0, 0.19, 0.5)", "conduction_bottom_at": "zone-boundary point k = (1, 0, −0.5)", "valence_spin_splitting_meV": 0, "valence_spin_splitting_coefficient_α_eV_Å": 0, "conduction_spin_splitting_meV": 0, "conduction_spin_splitting_coefficient_α_eV_Å": 0}, "ground_state": {"method": "r²SCAN", "program": "dft", "energy_above_hull_meV_per_atom": 134, "magnetic_order": "none"}, "notes_on_the_results": {"notes": ["Without the coupling, neither edge is a threefold level that lies clear of the other bands, so no split-off energy is given.", "The remaining notes are on the crystal's structure and ground state.", "The crystal lies 134 meV per atom above another structure of this formula, one built by analogy with a form of Rb₂MoO₂F₄, in space group Ama2."]}, "run_times": {"this_property": ["r²SCAN+SOC single point with band energies (9 atoms, 72 k-points, with a search for the band edges over many further k-points): 27 s on 16 vCPUs (Intel Xeon)."]}}